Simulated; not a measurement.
{"formula": "Ag5AuSe4", "space_group": "C2/m", "property": "plasma frequency and Fermi velocity", "method": {"name": "r²SCAN", "program": "The DFT code and BoltzTraP2 26.3.1", "known_error": "In our tests on 28 metals, its plasma frequencies missed the measured ones by 13% in the median and were mostly too high, most of all in the magnets Fe and FeSn, at 1.7 and 2.6 times the measured."}, "notes": ["BoltzTraP2 interpolated the bands from 2341 irreducible k-points. The sums over the Fermi surface are at 300 K, without spin–orbit coupling. The plasma frequency is Drude's, unscreened. All electrons are taken to have one mean free path λ, which isn't calculated. Correlations that make electrons heavier are left out.", "The remaining notes are on the crystal's structure and ground state.", "r²SCAN puts Cu's and Ag's filled d levels too high, so such a compound's gap is typically 0.6 to 1.1 eV too narrow, and can close."], "caution": "Some of these results are doubtful; see the notes after them.", "values": {"plasma_frequency_eV": 1.27, "rms_fermi_velocity_1e5_m_per_s": 2.59, "resistivity_times_mean_free_path_1e-16_ohm_m2": 85.8, "lowest_plasma_frequency_eV": 0.98, "highest_plasma_frequency_eV": 1.62, "resistivity_times_mean_free_path_along_best_axis_1e-16_ohm_m2": 55.9, "resistivity_times_mean_free_path_along_worst_axis_1e-16_ohm_m2": 138}, "structure": {"cell": {"a": 17.826, "b": 3.956, "c": 6.37, "beta": 107.3}, "sites": [["Ag", "2a", 0, 0, 0], ["Ag", "4i", 0.2908, 0, 0.9163], ["Ag", "4i", 0.3095, 0, 0.3834], ["Au", "2c", 0, 0, 0.5], ["Se", "4i", 0.1523, 0, 0.275], ["Se", "4i", 0.4375, 0, 0.2563]], "relaxed_in": "r²SCAN", "starting_structure": "a calculated one from the Alexandria database"}, "ground_state": {"method": "r²SCAN", "program": "dft", "energy_above_hull_meV_per_atom": 69, "magnetic_order": "none"}, "notes_on_the_results": {"notes": ["The plasma frequency is 1.62 eV along b, 1.13 at 22° from [101] and 0.98 at 26° from c, with a root mean square of 1.27. On their own k-mesh, these sums have 0.20 states per eV and atom at the Fermi level.", "The resistivity times λ is 55.9 × 10⁻¹⁶ Ω m² along b, 101 at 32° from the normal to the ab plane and 138 at 15° from [10−1], with a harmonic mean of 85.8.", "In this method it has few carriers, whose number rests on a slight overlap of the bands, so these figures are only rough."]}, "run_times": {"this_property": ["r²SCAN single point with band energies, 9 runs (10 atoms, 225 k-points): from 12 s (bands at 112 k-points) to 82 s (bands at 780 k-points) on 16 vCPUs, summing to 6.0 min.", "BoltzTraP2, band interpolation and Boltzmann transport, 4 runs (10 atoms, 4 bands): from 2 s (112 irreducible k-points) to 23 s (2,341 irreducible k-points) on 4 vCPUs (AMD EPYC), summing to 31 s.", "Together these used 98 vCPU-minutes."]}}